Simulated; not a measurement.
{"property": "capture of carriers at a defect's level", "host": "wurtzite AlN", "formula": "AlN", "space_group": "P6_3mc", "defect": "Hf on a site of Al next to an interstitial N", "symbol": "Hf_Al–N_i", "level": "(+1/0)", "series": ["Capture at the levels of Hf_Al–N_i in wurtzite AlN", "Capture at the (+1/0) level of Hf_Al in wurtzite AlN, alone and with a neighbouring defect", "Capture at the (+1/0) level of N_i in wurtzite AlN, alone and with a neighbouring defect"], "method": "Every value is calculated by DFT, and not measured, in our plane-wave PAW DFT code. Each is under its method's name: the screened hybrid HSE06; DD-r²SCAN, which is r²SCAN with a share of 1/ε∞ = 0.236 of unscreened exact exchange; the middle-range hybrid HISS; or plain r²SCAN, whose gap is too narrow. The cell has 160 sites, on r²SCAN's lattice, with one mean-value k-point and smooth cutoffs centred on 480 eV (HSE06 and HISS) and 510 eV (DD-r²SCAN and r²SCAN). Each charge's start came from a search of many sites, shapes and spins in r²SCAN and HSE06, on an earlier build, or from further HSE06 relaxations that bettered it. HSE06 relaxed those starts. To find two states that a downhill path joins, one charge's structure is then given the other charge and relaxed. Each method relaxed both states at those spins, and followed each along the line through the minima, with closed shells kept unpolarised. Lower electronic states were searched for at both minima's structures, and not at the other points. The points take a looser SCF tolerance than the default, which moved a test's energy by under 0.2 meV. Where the carrier leaves its orbital on the defect, the difference of the two curves is extended as a straight line. Levels have Kumagai and Oba's correction (Phys. Rev. B 89, 195205), and count from that method's own band edges. The ions beyond the cell are added, as a second vibration that a point charge displaces, to the relaxation energies, Huang–Rhys factors, light, barriers and cross-sections. Cross-sections follow Alkauskas, Yan and Van de Walle (Phys. Rev. B 90, 075202), on each method's anharmonic curves. All take HSE06's electron–phonon coupling with the bands within 26 meV of the edge, uncorrected for the cell's charge, and a point charge's Sommerfeld factor at HSE06's harmonic mean mass. That analysis is by our own code. There is no spin–orbit coupling, dispersion term, vibrational entropy or narrowing of the gap by vibrations.", "lab_check": {"result": "This kind missed most of the marks that were set before it was compared with measurements. Only its levels passed. The figures are HSE06's, mostly for Si, Ge and GaN, and no gate oxide or silicon nitride was checked.", "levels": "Passed in HSE06 and DD-r²SCAN, and missed in the other two. 55 of 57 were found, and missed by 0.13 eV on average (10% of the gap), and by up to 0.67. DD-r²SCAN's missed by 0.13, HISS's by 0.18 and r²SCAN's by 0.28. Differences within a host missed by 0.14 eV, which is 90% of their mean size, though those over 0.2 eV had the right sign in 93% of pairs. The only three in oxides (Ga₂O₃ and ZnO) were all about 0.4 eV too shallow (34 to 71% of their depth). HSE06's gaps of GaN and AlN are 8% too narrow, and the other hybrids' 5 to 16% too wide. Oxides' gaps may be further off.", "relaxation_energies": "Missed. 20 were too large by 0.17 eV on average (53% of the measured mean), as an offset and not a factor, and the other hybrids' were larger still. In GaN about 0.07 eV of that comes from how the measured ones are defined. Changes within a host were good to 28%, and those over 0.1 eV had the right sign in 96% of pairs. Ten phonon energies were 37% too low, largely as they leave out the ions beyond the cell.", "light": "Missed. All 16 energies were too low, by 0.45 eV on average (17%; DD-r²SCAN's missed by 12% and HISS's by 11%) and by up to 1.3 in ZnO, though changes over 0.2 eV within a host all had the right sign. Ten widths in GaN were within 11% on average, but their order was unreliable.", "cross_sections": "Missed badly. 30 of 44 got a value. The 16 that release under three times their relaxation energy were off by a median factor of 10, and by up to 10⁵. The other 14 were off by a median factor of about 6,000, and by up to 10¹⁰ or more, nearly all too low, as were all 7 at attractive centres.", "barriers": "Missed. The cross-sections' own had a value for only 11, which missed by 0.02 eV on average, or as much as their size. Of the 16 classical barriers on the curves, 8 were under 0.1 eV, and the rest were 0.12 to 2.3 eV. So a high barrier or a small cross-section here doesn't show that the real capture is slow."}, "known_error": "A random sample, of 69 levels of 25 defects, was repeated in HSE06 in a cell about twice as large, at one k-point. In gaps over 2 eV the levels moved by 0.3% of the gap on average, the relaxation energies by 1.5% of their mean and the barriers by 5% of theirs. In narrower gaps those were 1.3%, 7% and 27%, the last mostly in a few cases. Cross-sections typically moved under twofold, but at worst by over 10⁵ (in Ge). By the later, fuller set of those repeats, about one in nine distances between the minima, and one in seven Huang–Rhys factors, moved by 10% or more. Searching 26 crossings in all coordinates changed their barriers by about 20% of their mean, and lowered 5 by over 0.1 eV. In a small cell, VASP's HSE06 repeated 172 sums of the two relaxation energies to 0.3% of their mean in the wider gaps, and to 0.5% in the narrower. In one more it ended in another electronic state, and was 55% higher. A barrier that rests on an extended curve is rough. Searching 61 defects again, with three times the random moves, found a lower state at 7 of their 183 stable charges (4%).", "definitions": "Q is the mass-weighted distance along the straight line from the higher charge's minimum (x = 0) to the lower's (x = 1). A charge's relaxation energy is its energy at the other's structure above its own minimum. Its phonon energy is from the cell's curvature along Q about that minimum, and its Huang–Rhys factor counts the phonons in its relaxation. A barrier on the curves is the least classical energy at which the two states meet, with the carrier at its band's edge. Tunnelling or a crossing off the line can make a real activation energy far lower, and a repulsive centre's field adds to it. Marcus's is (released − λ)²/4λ, for the mean relaxation energy λ, where the two are within twofold. A capture is inverted if it releases more than the final charge's relaxation energy. Light's energies are vertical ones, between the level and that band's edge. They're given where they lie in the gap and both charges keep the carrier on the defect, and don't show that it glows. A width is at half height, for a Gaussian. It takes one vibration along the line for all those in the cell, and so is narrower than they would give wherever soft and stiff ones both take part. A cross-section is for direct capture by many phonons alone, into one final structure, and is the coefficient over √(3kT/m), with the density-of-states mass. It leaves out capture through excited or hydrogen-like states, other vibrations, Auger capture and light, so a real one can be far larger. The carrier is taken to be in its band, though many oxides trap holes by themselves. A host's atom between the sites, with an empty site beside it, has sometimes just swung aside by about 1 Å, with its bonds whole. A small v is a vacancy.", "notes_with_values_in_HSE06_unless_they_name_another_method": ["Some of these results are doubtful; see the notes after them."], "band_gap_eV": {"HSE06": 5.59, "DD-r²SCAN": 6.65, "HISS": 6.62, "r²SCAN": 4.91}, "level_above_valence_band_eV": {"HSE06": 1.85, "DD-r²SCAN": 2.37, "HISS": 2.31, "r²SCAN": 1.31}, "distance_between_the_minima_u½Å": {"HSE06": 2.7, "DD-r²SCAN": 3.16, "HISS": 3.15, "r²SCAN": 2.69}, "longest_move_of_an_atom_Å": {"HSE06": 0.33, "DD-r²SCAN": 0.49, "HISS": 0.48, "r²SCAN": 0.34}, "part_of_each_relaxation_energy_from_ions_beyond_the_cell_eV": 0.2, "states": [{"charge": 1, "net_spin_μB": 1, "structure_in_HSE06": "One Hf lies on a 4-fold site of Al, with 6 N at 2.02 to 2.68 Å. One N lies 0.71 Å from a 4-fold site of N, with 1 N at 1.34 Å, 1 Al at 1.80 Å and 1 Hf at 2.06 Å. Those two atoms are 2.06 Å apart. Of the host's other atoms, these have drawn apart: N–Al from 1.89 to 2.94 Å.", "relaxation_energy_eV": {"HSE06": 1.06, "DD-r²SCAN": 1.15, "HISS": 1.21, "r²SCAN": 0.96}, "phonon_energy_meV": {"HSE06": 29, "DD-r²SCAN": 27, "HISS": 27, "r²SCAN": 27}, "Huang_Rhys_factor": {"HSE06": 32.0, "DD-r²SCAN": 38.0, "HISS": 39.0, "r²SCAN": 29.0}}, {"charge": 0, "net_spin_μB": 0, "structure_in_HSE06": "One Hf lies on a 4-fold site of Al, with 6 N at 2.03 to 2.86 Å. One N lies 0.78 Å from a 4-fold site of N, with 1 N at 1.47 Å, 2 Al at 1.78 to 1.91 Å and 1 Hf at 2.06 Å. Those two atoms are 2.06 Å apart. Of the host's other atoms, these have drawn apart: Al–N from 1.89 to 2.91 Å.", "relaxation_energy_eV": {"HSE06": 1.27, "DD-r²SCAN": 1.39, "HISS": 1.4, "r²SCAN": 1.24}, "phonon_energy_meV": {"HSE06": 46, "DD-r²SCAN": 51, "HISS": 51, "r²SCAN": 46}, "Huang_Rhys_factor": {"HSE06": 25.0, "DD-r²SCAN": 25.0, "HISS": 25.0, "r²SCAN": 24.0}}], "electron_capture": {"reaction": "Hf_Al–N_i(+1) + e⁻ → Hf_Al–N_i(0)", "centre": "attractive", "energy_released_eV": {"HSE06": 3.74, "DD-r²SCAN": 4.28, "HISS": 4.31, "r²SCAN": 3.6}, "barrier_on_the_curves_eV": {"HSE06": "not found, as too few points count", "DD-r²SCAN": "not found, as the level stops moving", "HISS": "not found, as the level stops moving", "r²SCAN": "not found, as too few points count"}, "Marcus's_barrier_eV": {"HSE06": 1.43, "DD-r²SCAN": 1.78, "HISS": 1.73, "r²SCAN": 1.43}, "emitted_light_eV": {"HSE06": 2.48, "DD-r²SCAN": 2.89, "HISS": 2.91, "r²SCAN": 2.36}, "its_width_at_0_K_eV": {"HSE06": 0.51, "DD-r²SCAN": 0.43, "HISS": 0.43, "r²SCAN": 0.5}, "absorbed_light_that_frees_the_carrier_eV": {"HSE06": 4.81, "DD-r²SCAN": 5.43, "HISS": 5.52, "r²SCAN": 4.55}, "no_cross_section": "The curves give none."}, "hole_capture": {"reaction": "Hf_Al–N_i(0) + h⁺ → Hf_Al–N_i(+1)", "centre": "neutral", "energy_released_eV": {"HSE06": 1.85, "DD-r²SCAN": 2.37, "HISS": 2.31, "r²SCAN": 1.31}, "barrier_on_the_curves_eV": {"r²SCAN": 0.06}, "Marcus's_barrier_eV": {"HSE06": 0.1, "DD-r²SCAN": 0.24, "HISS": 0.19, "r²SCAN": 0.01}, "emitted_light_eV": {"HSE06": 0.79, "DD-r²SCAN": 1.22, "HISS": 1.1, "r²SCAN": 0.35}, "its_width_at_0_K_eV": {"HSE06": 0.5, "DD-r²SCAN": 0.51, "HISS": 0.53}, "absorbed_light_that_frees_the_carrier_eV": {"HSE06": 3.12, "DD-r²SCAN": 3.76, "HISS": 3.71, "r²SCAN": 2.55}, "direct_multiphonon_cross_section_at_300_K_cm²": {"HSE06": 1.2e-18, "DD-r²SCAN": 6.8e-21, "HISS": 5.3e-20, "r²SCAN": 3.6e-17}, "its_range_among_the_hybrids_in_decades": 2.2, "in_HSE06": {"coupling_eV_per_u½Å": 0.0023, "coupling_taken_at": "Hf_Al–N_i(+1)", "Sommerfeld_factor_at_300_K": 1.0, "coefficient_at_300_K_cm³_per_s": 1.1e-11, "cross_section_cm²": {"150 K": 1.1e-18, "450 K": 1.6e-18}, "its_activation_energy_near_300_K_eV": 0.01}}, "agreement_between_methods": {"the_level_lies": {"in the gap's lower half": "HSE06, DD-r²SCAN, HISS and r²SCAN"}, "the_electron's_capture_is": {"inverted": "HSE06, DD-r²SCAN, HISS and r²SCAN"}, "the_hole's_capture_is": {"inverted": "HSE06, DD-r²SCAN, HISS and r²SCAN"}, "range_of_λ_among_the_hybrids_as_percent_of_its_mean": 11}, "atoms_in_HSE06": {"orbital_that_takes_the_carrier": "By Löwdin's projections at x = 0.5 and one k-point, which can make like atoms differ, it has 44% on N1 (mostly p) and 29% on N2 (mostly p), and 1% on the half of the atoms that is furthest from the defect.", "bonds_and_near_distances_that_change_most_Å_from_+1_to_0": ["Al2–N1 2.345 → 1.912", "N6–Hf1 2.681 → 2.859", "N2–N1 1.338 → 1.473", "N2–Al3 1.863 → 1.779", "N2–Hf1 2.141 → 2.059", "N8–Al2 1.857 → 1.925"], "columns": "atom | place at x = 0, in Å from the defect's middle | move to x = 1, in Å | moments at x = 0 and 1, in μB | Bader charges likewise", "nearest_atoms": ["Hf1 | -0.12 -0.32 -0.97 | 0.00 0.01 0.14 | 0.01 0.00 | 2.37 2.38", "N1 | 0.12 0.32 0.97 | 0.30 -0.09 0.11 | 0.47 0.00 | -1.03 -1.49", "N2 | -0.21 -0.97 1.07 | -0.10 -0.08 0.01 | 0.26 0.00 | -1.27 -1.50", "Al1 | -0.11 1.84 1.89 | 0.02 -0.09 -0.06 | 0.03 0.00 | 2.48 2.48", "N3 | 1.59 -1.31 -1.38 | -0.02 0.01 0.01 | 0.00 0.00 | -2.28 -2.28", "N4 | -1.87 -1.29 -1.38 | 0.00 0.01 0.00 | 0.01 0.00 | -2.29 -2.32", "N5 | -0.15 1.71 -1.41 | 0.00 -0.01 0.03 | 0.01 0.00 | -2.31 -2.32", "Al2 | 1.52 -1.36 1.82 | -0.06 0.13 -0.07 | 0.04 0.00 | 2.49 2.51", "N6 | -0.14 -0.30 -3.65 | 0.00 0.00 -0.04 | 0.00 0.00 | -2.46 -2.47", "Al3 | -1.85 -1.38 1.85 | -0.04 0.01 -0.01 | 0.03 0.00 | 2.48 2.48", "N7 | 2.96 -0.32 1.19 | 0.11 -0.01 0.00 | 0.01 0.00 | -2.47 -2.48", "N8 | 1.46 -3.10 1.19 | 0.03 0.03 0.00 | 0.03 0.00 | -2.46 -2.48"]}, "curves_in_HSE06": {"columns": "x | Q in u½Å | the cell's energy in eV above its own minimum, of Hf_Al–N_i(+1) | of Hf_Al–N_i(0). Brackets mark a point that the curve leaves out, as one charge's electrons are changing their state there or before it, and a dash one that wasn't obtained.", "points": ["-1.79 | -4.85 | 2.634 | –", "-1.38 | -3.74 | 1.446 | (3.721)", "-0.94 | -2.53 | 0.619 | 2.635", "-0.43 | -1.17 | 0.127 | 1.741", "0.00 | 0.00 | 0.000 | 1.066", "0.25 | 0.68 | 0.046 | 0.689", "0.50 | 1.35 | 0.193 | 0.351", "0.75 | 2.03 | 0.459 | 0.100", "1.00 | 2.70 | 0.863 | 0.000", "1.31 | 3.53 | 1.600 | 0.200", "1.52 | 4.10 | 2.328 | 0.638", "1.73 | 4.68 | (3.358) | 1.444", "1.93 | 5.23 | – | 2.652"]}, "host_crystal": {"primitive_cell_Å": ["3.1071 0.0000 0.0000", "-1.5536 2.6908 0.0000", "0.0000 0.0000 4.9789"], "supercell_matrix": [[-4, 0, 0], [1, -2, 2], [2, 5, 0]], "nearest_image_Å": 12.4, "means_over_directions_in_r²SCAN": {"optical_permittivity": 4.24, "static_permittivity": 8.23, "mean_longitudinal_optical_phonon_meV": 113}, "masses_of_one_band_and_valley_in_HSE06": {"electron": {"density_of_states": 0.3, "harmonic_mean": 0.3}, "hole": {"density_of_states": 1.6, "harmonic_mean": 0.64}}}, "notes_on_the_results": {"notes_with_values_in_HSE06_unless_they_name_another_method": ["This Hf_Al–N_i(+1) lies 0.04 eV above the lowest that was found at that charge. The level between the two charges' lowest states is at 1.89 eV from the valence band's edge.", "In DD-r²SCAN and HISS the level stops moving along the line before it reaches the conduction band. An excited state, which an extended curve may follow, or other motions could still take it there, so this doesn't show that electrons are captured slowly."]}, "run_times": ["HSE06 relaxation and search for lower electronic states in our DFT code, 3 runs (161 atoms): 20 to 26 s each on one H100.", "HSE06 in our DFT code: both charges' relaxations, the points of both curves, and the searches for lower electronic states (161 atoms): 127 s on one H100.", "HSE06 relaxation of the perfect supercell, and band edges in the primitive cell, in our DFT code (160 atoms): 16 s on one H200.", "HSE06 electron–phonon couplings with the band edges in our DFT code (161 atoms): 87 s on one H100.", "DD-r²SCAN in our DFT code: both charges' relaxations, the points of both curves, and the searches for lower electronic states (161 atoms): 158 s on one H100.", "DD-r²SCAN relaxation of the perfect supercell, and band edges in the primitive cell, in our DFT code (160 atoms): 17 s on one H200.", "HISS in our DFT code: both charges' relaxations, the points of both curves, and the searches for lower electronic states (161 atoms): 205 s on one H100.", "HISS relaxation of the perfect supercell, and band edges in the primitive cell, in our DFT code (160 atoms): 34 s on one H200.", "r²SCAN in our DFT code: both charges' relaxations, the points of both curves, and the searches for lower electronic states (161 atoms): 459 s on 32 vCPUs (Intel Xeon 6975P-C).", "r²SCAN relaxation of the perfect supercell, and band edges in the primitive cell, in our DFT code (160 atoms): 12 s on one H200."]}